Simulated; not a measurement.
{"formula": "La4AuIn", "space_group": "P2_1/m", "property": "electric field gradients and quadrupole couplings", "method": {"name": "r²SCAN", "program": "dft", "known_error": "These runs use's own PAW data, which differ from the ground state's."}, "notes": ["The gradients are for atoms at rest. Vzz is the tensor's principal value of largest size. A coupling is the size of eQVzz/h, for the isotope's tabulated quadrupole moment Q (Stone, IAEA, INDC(NDS)-0833, 2021). A site's number counts its element's sites in the structure's order.", "Spin–orbit coupling is left out, which can move the gradients at and beside Au and In. In our tests it moved some heavy elements' by next to nothing, and Bi's in Bi₂Se₃ by over half.", "At La1, La2, La3 and In, a coarser mesh of k-points may change the gradient by up to a quarter, or by 0.04 × 10²¹ V/m² where it is small."], "caution": "Some of these results are doubtful; see the notes after them.", "structure": {"cell": {"a": 5.659, "b": 7.373, "c": 9.218, "beta": 98.93}, "sites": [["La", "2e", 0.1766, 0.25, 0.0483], ["La", "2e", 0.7905, 0.25, 0.6227], ["La", "4f", 0.323, 0.5225, 0.7262], ["Au", "2e", 0.6604, 0.25, 0.9444], ["In", "2e", 0.2265, 0.25, 0.4134]], "relaxed_in": "r²SCAN", "starting_structure": "a calculated one from the Alexandria database"}, "values": {"sites": {"La1": {"Vzz_1e21_V_per_m2": 4.2, "asymmetry": 0.83, "isotope": "139La", "quadrupole_coupling_size_MHz": 20.9, "highest_NQR_line_MHz": 4.15}, "La2": {"Vzz_1e21_V_per_m2": 3.75, "asymmetry": 0.38, "isotope": "139La", "quadrupole_coupling_size_MHz": 18.7, "highest_NQR_line_MHz": 3.95}, "La3": {"Vzz_1e21_V_per_m2": 7.93, "asymmetry": 0.84, "isotope": "139La", "quadrupole_coupling_size_MHz": 39.5, "highest_NQR_line_MHz": 7.83}, "Au": {"Vzz_1e21_V_per_m2": 33.2, "asymmetry": 0.32, "Vzz_axis": "along a", "isotope": "197Au", "quadrupole_coupling_size_MHz": 440, "highest_NQR_line_MHz": 224}, "In": {"Vzz_1e21_V_per_m2": -2.2, "asymmetry": 0.18, "isotope": "115In", "quadrupole_coupling_size_MHz": 41.0, "highest_NQR_line_MHz": 6.82}}}, "ground_state": {"method": "r²SCAN", "program": "dft", "energy_above_hull_meV_per_atom": 37, "magnetic_order": "none"}, "notes_on_the_results": {"notes": ["By Löwdin's projections in the DFT code, Au's d orbitals hold 9.53 electrons, and dxy + dx²−y² − (dxz + dyz)/2 − dz² is +0.05, with z along the axis of Vzz. These counts move charge from anions to cations, so they compare only between sites with like neighbours, and to about 0.03 electron. A positive imbalance makes Vzz more positive, but uneven p orbitals, which aren't counted, often outweigh it.", "The gradient at Au is less sure than the known error says. Those of linear gold(I) were 11 to 38% too small, and those of square-planar gold(III) up to 1.9 mm/s off, most of all where the measured one is near zero.", "Where the asymmetry is near 1, Vzz's sign and axis say little."]}, "run_times": {"this_property": ["r²SCAN single point with electric field gradients (12 atoms, 528 k-points): 6.5 min on 4 vCPUs (Intel Xeon).", "r²SCAN single point with electric field gradients on a coarser k-mesh as a check (12 atoms, 270 k-points): 2.6 min on 4 vCPUs (Intel Xeon).", "r²SCAN single point (12 atoms, 270 k-points): 21 s on 16 vCPUs (AMD EPYC).", "Together these used 42 vCPU-minutes."]}}